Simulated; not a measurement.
{"formula": "MnRhIr3", "space_group": "Cm", "property": "orbital make-up of the electronic states", "method": {"name": "r²SCAN, with Löwdin's projections of the states", "program": "our DFT code", "known_error": "In our tests on 61 crystals, our DFT code and VASP agreed within 0.05 eV on a centre and 1 point on a share nine times in ten, but another choice of orbitals often changes a share by 10 to 60% of itself, and typically moves a centre by 0.1 eV, or by 0.3 for an early metal's d and 0.7 for a metal's p."}, "notes": ["Our DFT code projects the states on free atoms' orbitals, made orthogonal by Löwdin's method, and our own script averages over energy, so counts and shares are approximate.", "A shell's centre is the mean energy of the middle 80% of its filled states, over all its element's atoms, and its marks are the means around their 10% and 90% points. Its count includes its share of the bonds, so a formally empty shell has one too.", "Energies are from the Fermi level, and states are counted down to −12 eV. A shell may have gaps between its marks, so its centre is a mean and needn't be a level. Weight in a distant band can pull a mark far out, and the centre too.", "Densities of states are of both spins, and are converged to about 5%, except beside narrow peaks and in dips. Those at the Fermi level are averaged over about 0.1 eV, so beside a steep edge they take in its tail.", "The rest of the states lies in shells that aren't named, such as most elements' outer s, or in no orbital, as between the atoms. Most metals' empty p shells aren't projected on, so their neighbours' counts and shares take in part of that weight.", "These states are calculated without spin–orbit coupling, which would split Ir 5d.", "The remaining notes are on the crystal's structure and ground state.", "r²SCAN can give a metal moments that are too large, or that the real one lacks, and can choose the wrong order."], "structure": {"cell": {"a": 13.723, "b": 3.835, "c": 5.393, "beta": 100.75}, "sites": [["Mn", "2a", 0, 0, 0], ["Mn", "2a", 0.402, 0, 0.6977], ["Rh", "2a", 0.6015, 0, 0.8021], ["Rh", "2a", 0.8015, 0, 0.3976], ["Ir", "2a", 0.2012, 0, 0.1005], ["Ir", "2a", 0.2017, 0, 0.5997], ["Ir", "2a", 0.4028, 0, 0.1985], ["Ir", "2a", 0.6011, 0, 0.3017], ["Ir", "2a", 0.802, 0, 0.8981], ["Ir", "2a", 1.0016, 0, 0.4998]], "relaxed_in": "r²SCAN", "starting_structure": "a calculated one from the Alexandria database"}, "values": {"filled_shells": {"Mn 3d": {"electrons_per_atom": 5.5, "centre_eV": -3.03, "lower_mark_eV": -5.3, "upper_mark_eV": -1.0}, "Rh 4d": {"electrons_per_atom": 8.2, "centre_eV": -3.27, "lower_mark_eV": -6.1, "upper_mark_eV": -0.8}, "Ir 5d": {"electrons_per_atom": 7.9, "centre_eV": -3.65, "lower_mark_eV": -6.4, "upper_mark_eV": -0.8}}, "states_at_the_fermi_level_per_eV_per_atom": 0.84, "mean_states_per_eV_per_atom_in_ranges_from_the_fermi_level": {"−1.5 to 0 eV": 1.0, "−0.3 to 0 eV": 0.84, "0 to 0.3 eV": 0.82, "0 to 1.5 eV": 0.81}, "shares_at_the_fermi_level_percent": {"Ir 5d": 64, "Rh 4d": 19, "Mn 3d": 11, "the rest": 7}, "states_at_the_fermi_level_per_eV_per_atom_of_its_element": {"Mn 3d": 0.44, "Rh 4d": 0.79, "Ir 5d": 0.89}}, "ground_state": {"method": "r²SCAN", "program": "our DFT code", "energy_above_hull_meV_per_atom": 20, "magnetic_order": "antiferromagnetic"}, "notes_on_the_results": {"notes": ["Within 1.5 eV of the Fermi level the density of states, per eV and atom and averaged over about 0.1 eV, is highest (1.18) at the lower end of that range. Within 1.5 eV of the Fermi level it is lowest (0.53) at +1.25 eV."]}, "run_times": {"this_property": ["Our DFT code, r²SCAN single point with density of states (20 atoms, 189 k-points, 1,105-point k-mesh for the density of states, spin-polarised): 8.6 min on 16 vCPUs (Intel Xeon)."]}}